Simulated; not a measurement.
{"formula": "Ba(IO3)2·H2O", "space_group": "C2/c", "property": "relaxed structure and ground state", "method": {"name": "BLYP", "program": "dft", "in_general": "The crystal is relaxed with density functional theory in a plane-wave PAW code, using BLYP, a GGA functional, with spin. DFT starts from a learned potential's guess (PET-MAD or PET-OMat) where that lies near the starting structure, and from the starting structure too where the guess goes far. A few collinear magnetic orders are tried wherever a moment survives, and the relaxation keeps the starting symmetry unless such an order lowers it. All this is at 0 K, for perfectly ordered crystals, without zero-point energy, spin–orbit coupling, a Hubbard U or long-range dispersion forces."}, "values": {"volume_Å3_per_atom": 16.98, "density_g_per_cm3": 4.12, "formation_energy_eV_per_atom": -0.987, "band_gap_eV": 3.67, "least_direct_gap_eV": 3.75, "magnetic_order": "none"}, "structure": {"cell": {"a": 14.092, "b": 8.432, "c": 9.199, "beta": 131.78}, "sites": [["Ba", "4e", 0, 0.151, 0.25], ["H", "8f", 0.0305, 0.242, 0.8604], ["I", "8f", 0.1834, 0.4773, 0.6937], ["O", "4e", 0, 0.8261, 0.25], ["O", "8f", 0.084, 0.3403, 0.0855], ["O", "8f", 0.1551, 0.059, 0.6367], ["O", "8f", 0.1766, 0.4117, 0.4956]], "relaxed_in": "BLYP", "starting_structure": "a measured one from the Crystallography Open Database", "before_relaxation": {"space_group": "C2/c", "cell": {"a": 13.169, "b": 7.987, "c": 9.048, "beta": 131.23}, "sites": [["Ba", "4e", 0, 0.1412, 0.25], ["H", "8f", 0.0321, 0.26, 0.8604], ["I", "8f", 0.1882, 0.4663, 0.6974], ["O", "4e", 0, 0.8015, 0.25], ["O", "8f", 0.0892, 0.343, 0.0969], ["O", "8f", 0.145, 0.0503, 0.6326], ["O", "8f", 0.1864, 0.4098, 0.5028]]}}, "measured": ["Measured at an unlisted temperature: a = 13.169 Å, b = 7.987 Å, c = 9.048 Å and β = 131.23° (Kellersohn et al., Acta Crystallographica B, 1992; COD 2100756). The relaxed volume is 13.9% larger. In the measured cell, the relaxed fractional coordinates put every atom within 0.20 Å of its measured place."], "notes_on_the_results": {"notes": ["Relaxed Ba(IO₃)₂·H₂O: space group C2/c, 24 atoms in the primitive cell, 16.98 Å³ per atom, 4.12 g/cm³", "Neighbours: Ba has 11 O (7 at 2.74 to 2.94 and 4 at 3.47 to 3.51 Å). H has 1 O at 0.98 Å, and faces 1 O at 1.86 Å (O–H···O 170°). I has 3 O (1 at 1.83, 1 at 1.84 and 1 at 1.86 Å) [IO₃ trigonal pyramid]. O1 has 2 H at 0.98 Å (108° apart) and 1 Ba at 2.74 Å. O2 has 1 I at 1.86 Å and 1 Ba at 2.94 Å. O3 and O4 have 1 I at 1.83 to 1.84 Å and 2 Ba (1 at 2.77 to 2.94 and 1 at 3.47 to 3.51 Å).", "Formation energy: −0.987 eV per atom, from bcc Ba (space group Im-3m), H₂ molecules, solid I₂ (space group Cmce) and O₂ molecules.", "Magnetism: no moments survive from a start with parallel spins.", "Band gap (BLYP): 3.67 eV, indirect, from Γ to the zone-boundary point k = (0.5, 0.5, 0). The least direct gap is 3.75 eV, at a point near k = (0.35, 0.49, 0.02). Here k is in the reciprocal axes of the conventional cell."]}, "run_times": {"this_calculation": ["BLYP single point, 2 runs (24 atoms): 10 s (3×3×3 k-mesh, spin-polarised) and 12 s (96 k-points) on 4 vCPUs (AMD EPYC).", "BLYP relaxation, 2 runs (24 atoms, 3×3×3 k-mesh): 3 s (2 steps) and 11 s (10 steps) on 16 vCPUs.", "BLYP single point with band energies (24 atoms, 3×3×3 k-mesh, bands at 74 k-points): 8 s on 16 vCPUs (AMD EPYC).", "BLYP single point with band energies, 2 runs (24 atoms, 3×3×3 k-mesh): 8 s (bands at 15 k-points) and 11 s (bands at 28 k-points) on 4 vCPUs (AMD EPYC).", "Together these used 8.6 vCPU-minutes."]}}